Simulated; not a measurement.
{"formula": "PtSnTe", "space_group": "P2_13", "property": "surface energy and band edges", "of": {"face": "(1 1 0)", "terminations": ["2 Te, with Pt2SnTe at 1.16 Å beneath it as cut", "Pt2SnTe, with 2 Sn at 1.15 Å beneath it as cut"]}, "method": {"name": "r²SCAN on a slab, with HSE06 for the band edges that are marked so", "program": "dft", "known_error": "In our tests on ten faces, ionisation energies were on average 0.4 eV off in HSE06 and 0.8 in r²SCAN, and up to 1.1 and 1.7 too low (MgO), and seven faces' affinities 0.3 and 0.4 eV off on average, and up to 0.9 and 1.2; the surface energy is untested."}, "notes": ["The band edges given are the crystal's own.", "The surface stress is rough: in our test on one face of a metal, it went from 0.8 to 1.9 N/m with the mesh and the thickness.", "The cut breaks 8.3 Pt–Te (2.73 Å), 3.3 Pt–Sn (2.69 Å) and 1.7 Sn–Te (2.87 Å) bonds per nm², for the two new faces together.", "The slab's two sides differ, so its energy and stress are their means, and any pair of numbers is in the order of the terminations.", "The slab is bare and stoichiometric. A learned potential (PET-OMat) chose its cut and starting positions, from which r²SCAN relaxed it, with its middle held. A reconstruction may have been missed.", "The values leave out spin–orbit coupling."], "caution": "Some of these results are doubtful; see the notes after them.", "structure": {"cell": {"a": 6.544}, "sites": [["Pt", "4a", 0.2533, 0.2533, 0.2533], ["Sn", "4a", 0.8761, 0.8761, 0.8761], ["Te", "4a", 0.6231, 0.6231, 0.6231]], "relaxed_in": "r²SCAN", "starting_structure": "a calculated one from the Materials Project", "slab": {"atoms": 60, "thickness_A": 23.1, "surface_cell": {"a": 6.54, "b": 9.25, "gamma": 90.0}}}, "values": {"mean_surface_energy_J_per_m2": 1.03, "ionisation_energy_eV": [5.28, 4.6], "electron_affinity_eV": [5.11, 4.43], "ionisation_energy_hse06_eV": [5.4, 4.66], "electron_affinity_hse06_eV": [5.14, 4.4], "work_function_eV": [5.15, 4.46], "mean_tensile_surface_stress_averaged_over_directions_N_per_m": 0.0, "outer_atoms_move_out_from_slab_middle_A": [{"Te": 0.02}, {"Pt": -0.29, "Sn": -0.51, "Te": 0.2}]}, "ground_state": {"method": "r²SCAN", "program": "dft", "energy_above_hull_meV_per_atom": 14, "magnetic_order": "none"}, "notes_on_the_results": {"notes": ["The slab has no gap, because its faces have states of their own or charge passes between them. Moments or a larger reconstruction could open a gap and lower the energy.", "HSE06 was run on a mesh that is coarse for a slab with no gap, so its band edges are less sure.", "Another cut of this face gives 0.96 J/m².", "Another cut of this face gives 1.02 J/m².", "The remaining notes are on the crystal's structure and ground state.", "The crystal lies 14 meV per atom above another structure of this formula, one built by analogy in space group Pbca.", "Without spin–orbit coupling, a narrow gap in r²SCAN of a compound of Sb, Te, Hg or Tl can be too wide as well as too narrow."]}, "run_times": {"this_property": ["The learned potential PET-OMat, first guess at the structure, which DFT may not use (12 atoms): 14 s on 4 vCPUs (AMD EPYC).", "The learned potential PET-OMat, screening and relaxations of candidate slabs, 3 runs (at most 128 atoms): from 1.7 min (1 face) to 6.9 min (8 faces) on 16 vCPUs (AMD EPYC), summing to 11 min.", "r²SCAN relaxation in a fixed cell, 2 runs (cell with vacuum): 4 s (24 atoms, 16 k-points, 5 steps) and 6 s (48 atoms, 18 k-points, 4 steps) on one H100 GPU.", "r²SCAN relaxation in a fixed cell, 15 runs (cell with vacuum): from 47 s (36 atoms, 24 k-points, 4 steps) to 8.2 min (60 atoms, 24 k-points, 6 steps) on 16 vCPUs, summing to 39 min.", "r²SCAN single point, 19 runs: from 19 s (36 atoms, 12 k-points, cell with vacuum) to 10 min (60 atoms, 54 k-points, cell with vacuum) on 16 vCPUs, summing to 55 min.", "r²SCAN single point, 5 runs: from 53 s (12 atoms, 160 k-points) to 2.4 min (12 atoms, 828 k-points) on 4 vCPUs (Intel Xeon), summing to 7.6 min.", "r²SCAN single point with band energies, 4 runs (cell with vacuum): from 95 s (60 atoms, 20 k-points, bands at 14 k-points) to 12 min (72 atoms, 36 k-points, bands at 14 k-points) on 16 vCPUs, summing to 24 min.", "r²SCAN single point with band energies, 2 runs (12 atoms, bands at 1 k-point): 16 s (54 k-points) and 19 s (5×5×5 k-mesh) on 4 vCPUs (Intel Xeon).", "HSE06 single point with band energies, 3 runs (12 atoms, 54 k-points): from 34 s (bands at 6 k-points) to 70 s (bands at 4 k-points) on 16 vCPUs, summing to 2.5 min.", "HSE06 single point, 7 runs: from 41 s (12 atoms, 54 k-points) to 20 min (48 atoms, 8 k-points, cell with vacuum) on 16 vCPUs, summing to 38 min.", "Together these used 46 vCPU-hours and 10 s of an H100.", "These runs were for 6 cuts of its faces together."]}}